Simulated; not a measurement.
{"formula": "K2Pt(SH)6", "space_group": "P-3", "property": "orbital make-up of the electronic states", "method": {"name": "r²SCAN+rVV10, with Löwdin's projections of the states", "program": "our DFT code", "known_error": "In our tests on 61 crystals, our DFT code and VASP agreed within 0.05 eV on a centre and 1 point on a share nine times in ten, but another choice of orbitals often changes a share by 10 to 60% of itself, and typically moves a centre by 0.1 eV, or by 0.3 for an early metal's d and 0.7 for a metal's p."}, "notes": ["Our DFT code projects the states on free atoms' orbitals, made orthogonal by Löwdin's method, and our own script averages over energy, so counts and shares are approximate.", "A shell's centre is the mean energy of the middle 80% of its filled states, over all its element's atoms, and its marks are the means around their 10% and 90% points. Its count includes its share of the bonds, so a formally empty shell has one too.", "Energies are from the valence-band top, and states are counted down to −12 eV, or −17 for K 3p and S 3p. A shell may have gaps between its marks, so its centre is a mean and needn't be a level. Weight in a distant band can pull a mark far out, and the centre too.", "The shares of the highest filled and the lowest empty state are means over any states that are degenerate with them. Those within 0.3 eV can differ, since a flatter band nearby can outweigh that state.", "The rest of the states lies in shells that aren't named, such as most elements' outer s, or in no orbital, as between the atoms. Most metals' empty p shells aren't projected on, so their neighbours' counts and shares take in part of that weight.", "These states are calculated without spin–orbit coupling, which would split Pt 5d.", "The remaining notes are on the crystal's structure and ground state.", "The gap in r²SCAN+rVV10 is typically 20 to 30% too narrow, by our tests."], "caution": "The crystal's structure or ground state is in some doubt; see the notes after the results.", "structure": {"cell": {"a": 7.312, "c": 5.954}, "sites": [["K", "2d", "1/3", "2/3", 0.1799], ["Pt", "1a", 0, 0, 0], ["H", "6g", 0.0815, 0.2846, 0.6132], ["S", "6g", 0.0986, 0.7874, 0.7858]], "relaxed_in": "r²SCAN+rVV10", "starting_structure": "a calculated one, made by putting other elements into a structure from the Materials Project or the Crystallography Open Database and relaxing it with the learned potential PET-OMat"}, "values": {"filled_shells": {"K 3p": {"electrons_per_atom": 6.0, "centre_eV": -12.86, "lower_mark_eV": -13.1, "upper_mark_eV": -12.5}, "Pt 5d": {"electrons_per_atom": 8.2, "centre_eV": -3.51, "lower_mark_eV": -5.7, "upper_mark_eV": -1.0}, "H 1s": {"electrons_per_atom": 0.5, "centre_eV": -4.71, "lower_mark_eV": -6.0, "upper_mark_eV": -2.4}, "S 3p": {"electrons_per_atom": 4.6, "centre_eV": -2.33, "lower_mark_eV": -5.5, "upper_mark_eV": -0.2}}, "shares_within_0.3_eV_of_the_valence_band_top_percent": {"S 3p": 84, "Pt 5d": 14, "the rest": 2}, "shares_within_0.3_eV_of_the_conduction_band_bottom_percent": {"S 3p": 55, "Pt 5d": 31, "H 1s": 1, "the rest": 14}, "shares_of_the_highest_filled_state_percent": {"S 3p": 81, "Pt 5d": 17, "the rest": 2}, "shares_of_the_lowest_empty_state_percent": {"S 3p": 53, "Pt 5d": 31, "the rest": 15}}, "ground_state": {"method": "r²SCAN+rVV10", "program": "our DFT code", "energy_above_hull_meV_per_atom": 9, "magnetic_order": "none"}, "notes_on_the_results": {"notes": ["The highest energy at which K 3p holds most of the states is −12.76 eV, with no empty range between that and the next filled states.", "The remaining notes are on the crystal's structure and ground state.", "The crystal's relaxation moved far from the starting structure."]}, "run_times": {"this_property": ["Our DFT code, r²SCAN+rVV10 single point with density of states (15 atoms, 80 k-points, 810-point k-mesh for the density of states): 24 s on 16 vCPUs (Intel Xeon)."]}}